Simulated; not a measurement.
{"formula": "YAl3(BO3)4", "space_group": "R32", "property": "the elastic constants, and the bulk, shear and Young's moduli", "method": {"name": "small strains, starting from the crystal as relaxed in r²SCAN+D4", "program": "our DFT code", "run_in": "r²SCAN+D4", "as_run": ["Our DFT code strained the relaxed crystal, in r²SCAN+D4."], "by_quantity": ["bulk modulus: r²SCAN+D4, Hill's mean"], "in_general": "The cell is strained slightly along each independent direction, its atoms are relaxed, and the elastic constants are read from the stresses, in the ground state's own method and magnetic order. The moduli are Hill's means for a dense polycrystal at 0 K. They say how a perfect crystal gives at first, and nothing of when it yields or breaks. Our DFT code, VASP or ABINIT gives the forces and stresses, and our own scripts fit the constants to them. Outside our DFT code they also relax the atoms, and they correct VASP's stress for its cutoff."}, "notes": ["Our DFT code strained the relaxed crystal, in r²SCAN+D4."], "values": {"bulk_modulus_in_GPa": 208, "shear_modulus_in_GPa": 93, "Young's_modulus_in_GPa": 242}, "structure": {"cell": {"a": 9.272, "c": 7.2}, "sites": [["Y", "3a", 0, 0, 0], ["Al", "9d", 0.4441, 0, 0], ["B", "3b", 0, 0, 0.5], ["B", "9e", 0.5571, 0, 0.5], ["O", "9e", 0.1488, 0, 0.5], ["O", "9e", 0.4087, 0, 0.5], ["O", "18f", 0.0333, 0.8162, 0.188]], "relaxed_in": "r²SCAN+D4", "starting_structure": "a calculated one from the Materials Project"}, "notes_on_the_results": {"notes": ["Elastic constants in GPa (atoms relaxed under strains of about 1%, x along a and y in the plane of a and b): C₁₁ = 424, C₁₂ = 215, C₁₃ = 101, C₃₃ = 278, C₄₄ = 76.8, C₁₄ = 26.7.", "A polycrystal, by Hill's mean: bulk modulus 208 GPa, shear modulus 92.6 GPa, Young's modulus 242 GPa, Poisson's ratio 0.31.", "A scan of these strained cells with the program dftd4 found no sharp step in D4."]}, "run_times": {"this_calculation": ["Our DFT code, r²SCAN+D4 relaxation in a fixed cell for the elastic constants, 5 runs (20 atoms, 100 k-points): from 7 s (3 steps) to 41 s (7 steps) on 16 vCPUs (AMD EPYC), summing to 2.3 min.", "dftd4, D4 dispersion coefficients under strain (20 atoms): 2 s on 4 vCPUs (Intel Xeon).", "Together these used 36 vCPU-minutes."]}}